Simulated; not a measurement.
{"formula": "Mg2ZnO3", "space_group": "Cmc2_1", "property": "Bader charges", "method": {"name": "r²SCAN, with Bader's analysis of the density", "program": "our DFT code", "known_error": "In our tests on over 100 crystals, our DFT code's and VASP's mean charges of an element differed by 0.01 e in the median, and by about 0.3 e at most, in perchlorates, where our DFT code's match a calculation with all the electrons."}, "notes": ["Sites are numbered by element in the order of the structure's list, and are given only where an element's atoms differ by 0.05 e or more.", "A Bader charge is not an oxidation state: in a salt it's usually smaller, and in an alloy it also counts how the atoms share the space.", "Our own script averages the atoms' charges, and gives any maximum of the density on a bond between two like atoms of a non-metal or metalloid to those atoms.", "The remaining notes are on the crystal's structure and ground state.", "The gap in r²SCAN is typically 20 to 30% too narrow, by our tests."], "caution": "The crystal's structure or ground state is in some doubt; see the notes after the results.", "values": {"mean_charges_e": {"Mg": 1.73, "Zn": 1.25, "O": -1.57}, "charges_of_unlike_sites_e": {"O1": -1.5, "O2": -1.61}, "mean_basin_volumes_Å3": {"Mg": 5.0, "Zn": 10.8, "O": 16.7}}, "structure": {"cell": {"a": 9.781, "b": 5.645, "c": 5.131}, "sites": [["Mg", "8b", 0.1663, 0.168, 0], ["Zn", "4a", 0, 0.3324, 0.4979], ["O", "4a", 0, 0.3329, 0.8865], ["O", "8b", 0.1677, 0.1648, 0.3856]], "relaxed_in": "r²SCAN", "starting_structure": "a calculated one from the Alexandria database"}, "ground_state": {"method": "r²SCAN", "program": "our DFT code", "energy_above_hull_meV_per_atom": 72, "magnetic_order": "none"}, "notes_on_the_results": {"notes": ["The remaining notes are on the crystal's structure and ground state.", "Another structure of this formula, one from the Materials Project in space group P-3m1, lies 38 meV per atom below the crystal."]}, "run_times": {"this_property": ["Our DFT code, r²SCAN single point with Bader charges (12 atoms, 256 k-points): 17 s on 4 vCPUs (AMD EPYC)."]}}